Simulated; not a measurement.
{"formula": "Cs3HSe2O8", "space_group": "C2/m", "property": "Seebeck coefficient against doping and temperature", "of": {"carriers": "electrons"}, "method": {"name": "Boltzmann equation at a constant relaxation time, on HSE06's bands with spin–orbit coupling, as our own script fitted them to its levels and r²SCAN's", "program": "The DFT code and BoltzTraP2 26.3.1", "known_error": "In our only tests with gaps over 1 eV in r²SCAN, on three oxides and TiCoSb, whose gaps reach 2.2 eV, it fell short of all 14 measured coefficients, typically by a third."}, "notes": ["BoltzTraP2 interpolated the bands from 162 k-points that symmetry leaves distinct, and misses further points near the edges by about 1 meV.", "Each mass is that of one parabolic band with as many electrons and the same conductivity or Seebeck coefficient.", "The values without an axis are for grains of all orientations side by side. In so low a symmetry the axes are the conductivity's principal ones, which are found anew at each doping and temperature.", "While one sign of carrier conducts, the coefficient depends on how the relaxation time changes with energy, and not on its length. The second set of values has scattering in proportion to the density of states, which in doped crystals missed measurements by more, nearly always falling short, and sometimes had the wrong sign.", "The highest power factor is sought among the dopings of 10¹⁷ to 10²¹ per cm³ that give the coefficient the carriers' own sign, and leave the Fermi level within 0.5 eV of the gap.", "Doping only moves the Fermi level in the static crystal's bands, which is crude at 10²¹ per cm³. Phonon drag and polarons are left out, and whether the crystal can be so doped or so heated isn't calculated.", "The remaining notes are on the crystal's structure and ground state.", "The gap in r²SCAN is typically 20 to 30% too narrow, by our tests."], "caution": "Some of these results are doubtful; see the notes after them.", "values": {"net_doping_per_cm3": [1e+18, 1e+19, 1e+20, 1e+21], "seebeck_coefficient_microvolt_per_K": {"300 K": [-405, -215, -70, null], "600 K": [-497, -302, -127, null], "900 K": [-551, -354, -170, null]}, "seebeck_coefficient_with_scattering_by_density_of_states_microvolt_per_K": {"300 K": [-354, -169, -44, null], "600 K": [-445, -252, -87, null], "900 K": [-497, -301, -121, null]}, "seebeck_coefficient_by_axis_microvolt_per_K": {"best conducting": {"300 K": [-405, -215, -70, null], "600 K": [-497, -302, -127, null], "900 K": [-551, -354, -169, null]}, "second": {"300 K": [-404, -214, -71, null], "600 K": [-497, -301, -127, null], "900 K": [-551, -354, -170, null]}, "third": {"300 K": [-405, -215, -70, null], "600 K": [-497, -302, -127, null], "900 K": [-551, -354, -170, null]}}, "conductivity_over_relaxation_time_1e18_per_ohm_m_s": {"300 K": [0.054, 0.54, 5.1, null], "600 K": [0.052, 0.52, 4.9, null], "900 K": [0.049, 0.49, 4.7, null]}, "conductivity_over_relaxation_time_by_axis_1e18_per_ohm_m_s": {"best conducting": {"300 K": [0.057, 0.57, 5.4, null], "600 K": [0.055, 0.55, 5.2, null], "900 K": [0.052, 0.52, 5.0, null]}, "second": {"300 K": [0.055, 0.55, 5.1, null], "600 K": [0.053, 0.52, 5.0, null], "900 K": [0.05, 0.5, 4.8, null]}, "third": {"300 K": [0.05, 0.5, 4.7, null], "600 K": [0.048, 0.48, 4.6, null], "900 K": [0.046, 0.46, 4.4, null]}}, "fermi_level_above_the_conduction_band_bottom_eV": {"300 K": [-0.06, 0.01, 0.15, null], "600 K": [-0.17, -0.04, 0.13, null], "900 K": [-0.3, -0.12, 0.1, null]}, "conductivity_mass_in_electron_masses": {"300 K": [0.52, 0.52, 0.56, null], "600 K": [0.54, 0.55, 0.57, null], "900 K": [0.57, 0.57, 0.6, null]}, "seebeck_mass_in_electron_masses": {"300 K": [0.5, 0.51, 0.52, null], "600 K": [0.51, 0.52, 0.52, null], "900 K": [0.52, 0.52, 0.53, null]}, "highest_power_factor_over_relaxation_time_1e10_W_per_m_K2_s": {"300 K": 2.9, "600 K": 8.0, "900 K": 14}, "doping_at_that_power_factor_per_cm3": {"300 K": 3e+19, "600 K": 9e+19, "900 K": 1e+20}, "seebeck_coefficient_at_that_power_factor_microvolt_per_K": {"300 K": -128, "600 K": -137, "900 K": -143}, "gap_of_these_bands_eV": 6.06}, "structure": {"cell": {"a": 10.932, "b": 6.382, "c": 8.458, "beta": 112.09}, "sites": [["Cs", "2a", 0, 0, 0], ["Cs", "4i", 0.1973, 0, 0.609], ["H", "2b", 0, 0.5, 0], ["Se", "4i", 0.4301, 0, 0.2358], ["O", "4i", 0.2893, 0, 0.2608], ["O", "4i", 0.3961, 0, 0.0214], ["O", "8j", 0.0165, 0.2875, 0.3112]], "relaxed_in": "r²SCAN", "starting_structure": "a calculated one from the Materials Project"}, "ground_state": {"method": "r²SCAN", "program": "dft", "energy_above_hull_meV_per_atom": 0, "magnetic_order": "none"}, "notes_on_the_results": {"notes": ["The bands are r²SCAN's, corrected by a fit to HSE06's own levels at 38 k-points. Near the edges the fit misses a point that is left out of it by about 4 meV, on average.", "The bands have a gap of 6.06 eV, against a gap of 4.84 eV in r²SCAN with spin–orbit coupling.", "Within 0.3 eV of their bottom, the conduction bands have minima at Γ (one valley).", "A null Seebeck coefficient at one doping is where the Fermi level would lie over 0.5 eV beyond the gap, which wasn't calculated."]}, "run_times": {"this_property": ["r²SCAN+SOC single point with band energies, 5 runs (14 atoms, 30 k-points): from 10 s (bands at 6 k-points) to 54 s (bands at 108 k-points) on 16 vCPUs (Intel Xeon), summing to 2.1 min.", "Gaussian-process model of a hybrid's correction to the bands, 3 runs: 1 to 2 s each on 4 vCPUs (AMD EPYC), summing to 4 s.", "HSE06+SOC single point with band energies, 2 runs (14 atoms, 15 k-points, light settings): 1.7 min (bands at 14 k-points) and 1.9 min (bands at 18 k-points) on 16 vCPUs (Intel Xeon).", "BoltzTraP2, band interpolation and Boltzmann transport (14 atoms, 14 bands, 162 irreducible k-points): 6 s on 4 vCPUs (AMD EPYC).", "BoltzTraP2, band interpolation and search for valleys (14 atoms, 14 bands, 162 irreducible k-points): 3 s on 4 vCPUs (AMD EPYC).", "Together these used 92 vCPU-minutes."]}}